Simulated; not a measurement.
{"step": "Ni(CH3CH(CH2)CH3)Cl* + H* → NiCl* + CH3CH(CH3)CH3*", "abbreviations": {"CH3CH(CH2)CH3": "isobutyl, C4H9"}, "face": "NiAl(110)", "about": "Part of a network of reactions for the thermal atomic layer deposition of NiAl on itself. The slab was cut from the crystal at rev-vdW-DF2's lattice (a = 2.881 Å), and is 6.2 Å thick, with its lowest 50% of atoms held and Al and Ni outermost. In rev-vdW-DF2 it had the lowest surface energy of 8 endings of 5 low-index faces that aren't polar, each in its smallest cell, at chemical potentials midway between those of the film's equilibria with its two neighbouring solids. In rev-vdW-DF2's tests of this slab with Cl, CO and an adatom, a finer k-mesh than the energies' moved an energy of adsorption by up to 0.02 eV (1.2%), a wider cell (where the site was the same) by 0.01 eV (1.1%), and more held layers by 0.04 eV (2.9%), where the percentages are of those energies' mean size.", "method": "Plane-wave PAW DFT in our DFT code. rev-vdW-DF2 made the structures and vibrations, from starts that learned potentials proposed, and r²SCAN+rVV10, optB88-vdW and RPBE are single points on those structures. optB88-vdW is close kin to rev-vdW-DF2, so their agreement shows little, and RPBE has no dispersion, so it binds large fragments too weakly. A star marks what is adsorbed. Each fragment is alone in its cell on a clean face, where a film that grows is crowded and rough. Energies are electronic, with no zero-point energy unless they say so. The slab is Al32Ni32, with its lowest 32 atoms held, in a cell of 0.94 nm² by 30 Å, with a dipole correction. Its k-mesh is 2×2 shifted for structures and 3×3 for energies, which are extrapolated from a Gaussian smearing of 0.2 eV. Each energy had a search for lower electronic states. rev-vdW-DF2's also tested for a magnet, and the other methods have spin only where it found one. Wavenumbers are with the slab held still, so by the reduced mass the stretch of a bond to one of its atoms is too low, by up to about half where that atom is much the lighter. Reactants and products are each at their lowest found, and apart, from runs that aren't among those timed here. Atoms count as bonded within 1.22 times the sum of their covalent radii plus 0.1 Å, and hollows of different stacking aren't told apart.", "search": "The learned potential PET-MAD began 18 scans and 40 guesses with the bonds half made, and refined the lowest, which it also tried at 24 other places. Another learned potential climbed from 32 copies of the lowest tops. DFT tried 3 of the lowest paths, and a lower one may exist. Moves between sites and conformers are taken to be faster than the step. One calculator jumped between all these structures, which is the likely cause of any warning on its trajectory's energy.", "known_errors": ["Against 15 barriers of small molecules on Ru, Rh, Ir and NiAl, derived from measurements (three are those of functionals that match molecular beams, one of them RPBE), the mean absolute error was 0.41 eV (46% of the mean size) in rev-vdW-DF2, 0.50 (55%) in r²SCAN+rVV10, 0.35 (39%) in optB88-vdW and 0.16 (18%) in RPBE. On average rev-vdW-DF2 put the 7 from the gas 0.56 eV (77%) too low, the 5 splittings on the surface 0.29 eV (31%) too low and the 3 recombinations 0.28 eV (22%) too high. In rev-vdW-DF2, 29 differences between them of over 0.2 eV (0.87 on average) were 58% off, and 86% had the right sign. So rev-vdW-DF2 missed our pass mark (0.2 eV and 25%, with differences under 50% off and 85% right in sign). RPBE met it. Trends between faces are barely tested. No measured case had a halogen, a precursor or a large ligand, or was on Mo or a silicide.", "In all 26 whole reactions that were checked against tabulated enthalpies (of metal halides, carbonyls and RuO₄), all four methods put the way from the gaseous precursor to the film too far uphill, by a mean 1.6 to 1.9 eV a molecule (47% to 57% of the mean size). Their spread doesn't show this error, and how it's shared among the steps is unknown.", "A random 162 steps were searched again on PET-MAD alone, about three times as hard and from another seed. In rev-vdW-DF2 its top was over 0.1 eV lower (about 14% of a typical barrier) in 24, and that much higher in 11. Only 10 of the lower ones were converged saddles that lead to the products, and those were at most 0.5 eV lower.", "As a test of the program alone, VASP made r²SCAN+rVV10 single points on the same structures for 1099 steps of smaller fragments without spin. Its barriers differed from our DFT code's by a mean 0.004 eV (0.6% of their mean size), and by at most 0.03."], "outcome": "The top is a saddle that was converged on DFT's forces, with a negative curvature along its mode. DFT relaxations from its two sides gave the structures before and after it. Those could stop at 0.05 eV/Å, so either may be a shelf and no true minimum.", "top_above_the_reactants_eV": {"rev-vdW-DF2": 0.38, "r²SCAN+rVV10": 0.45, "optB88-vdW": 0.39, "RPBE": 0.29, "range": "0.16 eV, 42% of their mean size (0.07 eV without RPBE)"}, "reaction_energy_eV": {"rev-vdW-DF2": -0.25, "r²SCAN+rVV10": -0.03, "optB88-vdW": -0.35, "RPBE": -0.56, "range": "0.53 eV, 178% of their mean size (0.32 eV without RPBE)", "signs": "too near zero to tell"}, "rates": {"about": "By transition-state theory, at kT/h over the highest in free energy of the top and the two sides, with no tunnelling, diffusion or count of equivalent paths. Where two fragments meet, a constant is per site, and is to be multiplied by both coverages. The adsorbate's atoms vibrate harmonically on a rigid slab, with imaginary modes and those under 50 cm⁻¹ raised to that, which understates the entropy of what is loosely bound.", "°C": [200, 300, 400], "forward": {"rev-vdW-DF2_zero_point_change_to_the_top_eV": 0.03, "rev-vdW-DF2_prefactor_over_the_top_at_300_°C_per_s": "9.2e+12", "log10_rate_constant_per_s": {"rev-vdW-DF2": [8.6, 9.4, 9.9], "r²SCAN+rVV10": [7.8, 8.7, 9.4], "optB88-vdW": [8.4, 9.2, 9.8], "RPBE": [9.5, 10.2, 10.6], "range": [1.7, 1.5, 1.2], "range_without_RPBE": [0.8, 0.7, 0.5]}}, "backward": {"rev-vdW-DF2_zero_point_change_to_the_top_eV": -0.12, "rev-vdW-DF2_prefactor_over_the_top_at_300_°C_per_s": "5.6e+11", "log10_rate_constant_per_s": {"rev-vdW-DF2": [6.4, 7.4, 8.0], "r²SCAN+rVV10": [8.0, 8.6, 9.1], "optB88-vdW": [5.1, 6.3, 7.1], "RPBE": [4.0, 5.4, 6.3], "range": [4.0, 3.2, 2.8], "range_without_RPBE": [2.9, 2.3, 2.0]}}}, "in_rev-vdW-DF2": {"apart": {"Ni(CH3CH(CH2)CH3)Cl*": "Ni to 2 Al and 2 Ni; C to 1 Al; Cl to 1 Al", "H*": "H to 1 Al and 2 Ni", "NiCl*": "Ni to 2 Al and 2 Ni; Cl to 1 Al", "CH3CH(CH3)CH3*": "no bond to the slab"}, "along_the_path": {"before": {"eV_against_the_top_on_the_structures_mesh": -0.07, "parting_Ni1–C2_Å": 1.98, "forming_C2–H16_Å": 2.11, "bonded": "Ni to 2 Al and 2 Ni; Cl to 1 Ni; H to 1 Ni"}, "top": {"eV_against_the_top_on_the_structures_mesh": 0.0, "parting_Ni1–C2_Å": 2.04, "forming_C2–H16_Å": 1.6, "bonded": "Ni to 2 Al and 2 Ni; Cl to 1 Ni; H to 1 Ni"}, "after": {"eV_against_the_top_on_the_structures_mesh": -0.71, "parting_Ni1–C2_Å": 2.97, "forming_C2–H16_Å": 1.12, "bonded": "Ni to 2 Al and 2 Ni; Cl to 1 Al"}}, "at_the_top": {"bonds_to_the_slab_Å": {"Ni1–Ni(s)": [2.39, 2.44], "Ni1–Al(s)": [2.53, 2.55], "Cl15–Ni(s)": [2.35], "H16–Ni(s)": [1.75]}, "own_bonds_Å": {"Ni1–C2": 2.04, "C2–C5": 1.52, "C5–C7": 1.53, "C5–C11": 1.53, "Ni1–Cl15": 2.2, "Ni1–H16": 1.51}, "bader_charge_e": -0.77, "bader_charges_e": {"Ni1": -0.1, "C2": -0.16, "C5": 0.08, "C7": 0.02, "C11": 0.03, "Cl15": -0.53}, "work_function_eV": {"clean": 4.89, "with_it": 4.57}, "d_band_centre_of_the_bonded_atoms_when_clean_eV": -1.53, "largest_move_of_a_slab_atom_Å": 0.33, "wavenumbers_cm-1": "467i 25 29 41 68 88 104 147 157 167 215 225 269 298 309 366 407 486 592 783 816 893 925 939 964 1076 1131 1154 1187 1283 1302 1347 1366 1398 1423 1434 1446 1450 1748 2826 2921 2924 2933 2976 2980 2996 3001 3006", "structure_Å": "Ni1 0.00 0.00 1.62; C2 -0.73 -1.09 3.19; H3 -1.79 -1.38 3.18; H4 -0.62 -0.22 3.86; C5 0.15 -2.27 3.60; H6 0.14 -3.01 2.77; C7 1.60 -1.86 3.85; H8 2.21 -2.72 4.15; H9 2.07 -1.43 2.95; H10 1.66 -1.10 4.64; C11 -0.44 -2.96 4.83; H12 -0.47 -2.27 5.69; H13 0.17 -3.83 5.12; H14 -1.47 -3.30 4.64; Cl15 1.26 1.66 2.32; H16 -0.89 -1.22 1.60; Al(s) -1.59 1.20 0.03; Al(s) 1.62 -1.08 0.00; Ni(s) 1.02 1.49 -0.02; Ni(s) -0.96 -1.30 -0.14"}}, "run_times": ["a search for a fragment's poses with the learned potential PET-MAD (79 atoms): 597 s on 16 vCPUs (Intel Xeon).", "a search for a step's saddles with the learned potential PET-MAD (80 atoms): 1,777 s on 16 vCPUs (AMD EPYC).", "rev-vdW-DF2 search for a saddle and its ends in our DFT code, with the learned potential PET-MAD choosing the steps, 2 runs (80 atoms): 470 to 1,566 s each on 16 vCPUs (AMD EPYC, Intel Xeon).", "rev-vdW-DF2 relaxation of a slab in our DFT code (64 atoms): 23 s on 16 vCPUs (AMD EPYC).", "rev-vdW-DF2 single point on a slab in our DFT code, with a search for lower electronic states, 3 runs (64 to 80 atoms): 27 to 1,008 s each on 16 vCPUs (AMD EPYC, Intel Xeon).", "r²SCAN+rVV10 single point on a slab in our DFT code, with a search for lower electronic states, 2 runs (64 to 80 atoms): 137 to 276 s each on 16 vCPUs (AMD EPYC).", "optB88-vdW single point on a slab in our DFT code, with a search for lower electronic states, 2 runs (64 to 80 atoms): 37 to 96 s each on 16 vCPUs (AMD EPYC, Intel Xeon).", "RPBE single point on a slab in our DFT code, with a search for lower electronic states, 2 runs (64 to 80 atoms): 24 to 91 s each on 16 vCPUs (AMD EPYC, Intel Xeon).", "searches for saddles and their ends with a learned potential, and not DFT (80 atoms): 19 s on one shared H100.", "rev-vdW-DF2 force constants of an adsorbate by finite differences in our DFT code, 3 runs (80 atoms): 450 to 1,316 s each on 16 vCPUs (AMD EPYC, Intel Xeon)."]}